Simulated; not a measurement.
{"formula": "(H3O)NO3", "space_group": "Pna2_1", "property": "refractive index and optical absorption", "method": {"name": "r²SCAN+rVV10 by independent particles, moved to HSE06's gap, without excitons, local fields, phonons or spin–orbit coupling", "program": "dft", "known_error": "In our tests on three crystals of molecules or rare-gas atoms the refractive index was 6 to 9% too high, partly because their relaxed cells are denser than the measured ones."}, "notes": ["Local fields, which are strong in a molecule or a molecular ion, would lower the index most along its bonds, and can halve the birefringence.", "The nitrate ion also absorbs light near 4.1 eV, by an excitation within the ion, which a band gap leaves out (in water at 303 nm: Holliman et al., 2017, Sci. Rep. 7, 11105).", "The onsets rest on HSE06's gap, which is too narrow in such crystals, and leave out excitons, which lower a real edge and so take back much of that error, or reverse it. In our two tests, that gap lay 0.3 and 0.4 eV above the measured edge of absorption.", "The remaining notes are on the crystal's structure and ground state.", "In a crystal of molecules, the gap in r²SCAN+rVV10 was typically 35 to 45% narrower than by G₀W₀ in our tests."], "caution": "The crystal's structure or ground state is in some doubt; see the notes after the results.", "structure": {"cell": {"a": 6.065, "b": 8.47, "c": 5.391}, "sites": [["N", "4a", 0.201, 0.0927, 0], ["H", "4a", 0.0823, 0.2468, 0.3237], ["H", "4a", 0.1109, 0.3621, 0.5716], ["H", "4a", 0.1182, 0.1695, 0.6063], ["O", "4a", 0.0473, 0.2585, 0.5076], ["O", "4a", 0.1081, 0.222, 0.04], ["O", "4a", 0.2141, 0.04, 0.7832], ["O", "4a", 0.2188, 0.5156, 0.6766]], "relaxed_in": "r²SCAN+rVV10", "starting_structure": "a calculated one from the Materials Project"}, "values": {"refractive_index_at_long_wavelengths": 1.59, "electronic_permittivity": 2.53, "refractive_index_at_589_nm": 1.61, "refractive_index_at_589_nm_by_polarisation": {"along a": 1.45, "along b": 1.65, "along c": 1.71}, "birefringence_at_long_wavelengths": 0.241, "birefringence_at_589_nm": 0.255, "abbe_number": 45, "onset_of_direct_absorption_at_1_per_μm_eV": 5.96, "onset_above_band_gap_eV": 0.05, "onset_of_direct_absorption_at_10_per_μm_eV": 6.69, "direct_absorption_at_589_nm_per_μm": 0, "efficiency_of_an_ideal_solar_cell_0.5_μm_thick_by_direct_absorption_percent": 0.0}, "ground_state": {"method": "r²SCAN+rVV10", "program": "dft", "energy_above_hull_meV_per_atom": 0, "magnetic_order": "none"}, "notes_on_the_results": {"notes": ["Every transition is moved up by 1.49 eV, which makes the least direct gap 5.91 eV, as in HSE06. That is also its band gap.", "The transition across r²SCAN+rVV10's least direct gap, at Γ, is weak: its Kane energy 2|p|²/m is 0.04 eV, as a mean over polarisations (0.00 along a, 0.06 along b and 0.06 along c). That is summed over the 3 transitions within about 0.03 eV of the lowest. The first transition at that point whose mean Kane energy is 1 eV or more lies 0.77 eV higher.", "The polarisations' onsets lie close together: their spread, from where one reaches 1 per μm to where all do, is 0.05 eV.", "Up to 13 eV, the mean ε₂, smoothed by 0.1 eV, has peaks of 0.40 at 6.2 eV and 6.2 at 7.3 eV.", "The remaining notes are on the crystal's structure and ground state.", "Learned potentials relaxed some other structures of this formula and put them higher, and DFT didn't calculate them, so one may still be lower."]}, "run_times": {"this_property": ["HSE06 single point with band energies (32 atoms, 24 k-points, bands at 4 k-points): 20 s on 16 vCPUs (AMD EPYC).", "r²SCAN+rVV10 single point with independent-particle optics (32 atoms, 72 k-points, 36-point k-mesh for the optics, 136 bands, k·p interpolation between the k-points): 27 s on 16 vCPUs (AMD EPYC).", "r²SCAN+rVV10 single point with independent-particle optics (32 atoms, 72 k-points, 1 k-point for the optics, 47 empty bands): 16 s on 16 vCPUs (AMD EPYC).", "Together these used 17 vCPU-minutes."]}}